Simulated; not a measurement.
{"formula": "Pd2Au3Al2", "space_group": "C2/m", "property": "optical response and colour of a metal", "method": {"name": "r²SCAN", "program": "dft", "known_error": "In our tests on 21 metals, its reflectance near 633 nm missed the measured one by 4 percentage points in the median, but by 19 to 28 in copper, TiN and AuAl₂, and in an earlier test by 38 in VN."}, "notes": ["The spectrum is that of independent particles, without local fields or spin–orbit coupling. The free electrons' damping isn't calculated, but taken as 0.1 eV. The transitions between bands are smeared by 0.1 eV, and their lifetimes, which would smooth peaks and dips, are left out.", "A reflectance is a flat surface's at normal incidence, and the colour is that of its mirror reflection in daylight. They and ε are means over polarisations. The film is free-standing and has that mean ε, and the sunlight is AM1.5G. The sphere is far smaller than the wavelength, and a value for a range is a mean over photon energy.", "r²SCAN puts the filled d bands of Au too high, so any transitions from them begin too low, in a true metal by some tenths of an eV.", "The lowest plasmon is taken as the first energy at which ε₁ rises through zero with an ε₂ under 2, or under 5 if that zero is sharp."], "structure": {"cell": {"a": 8.562, "b": 4.047, "c": 6.533, "beta": 102.38}, "sites": [["Pd", "4i", 0.4029, 0, 0.2381], ["Au", "2a", 0, 0, 0], ["Au", "4i", 0.1382, 0, 0.4334], ["Al", "4i", 0.2933, 0, 0.8326]], "relaxed_in": "r²SCAN", "starting_structure": "a calculated one from the Alexandria database"}, "values": {"unscreened_plasma_energy_of_free_electrons_eV": 6.94, "least_unscreened_plasma_energy_over_polarisations_eV": 6.29, "polarisation_of_plasmon_and_onset": "in the direction in which the crystal conducts best", "lowest_plasmon_eV": null, "interband_onset_eV": null, "reflectance_percent": {"450 nm": 46, "550 nm": 58, "633 nm": 72, "650 nm": 73}, "permittivity_at_633_nm": {"ε1": -12, "ε2": 10}, "interband_ε2": {"0.5 eV": 42, "0.75 eV": 42, "1 eV": 31, "1.25 eV": 22, "1.5 eV": 14, "2 eV": 9.1, "3 eV": 8.6, "5 eV": 5.7}, "plasmonic_quality_−ε1/ε2_at_633_nm": 1.1, "colour_CIELAB": {"L*": 82, "a*": 6, "b*": 14, "C*": 15}, "sunlight_absorbed_by_an_opaque_piece_percent": 30, "daylight_through_a_10_nm_film_percent": 41, "width_of_hyperbolic_range_eV": 0.0, "absorption_of_a_small_sphere_in_water_um2_per_um3": {"400 to 700 nm": 26, "700 to 1350 nm": 3.5}, "mean_interband_ε2_from_800_to_2500_nm": 30}, "ground_state": {"method": "r²SCAN", "program": "dft", "energy_above_hull_meV_per_atom": 50, "magnetic_order": "none"}, "notes_on_the_results": {"notes": ["The free electrons' plasma energy is 6.94 eV (7.9 at 22° from a, 6.5 along b and 6.3 at 10° from c). The plasmon is given for light polarised in the direction in which the crystal conducts best. That polarisation's ε₁ first rises through zero at 5.24 eV, but with an ε₂ of 5.2 that is too damped to count as a plasmon. That polarisation has no plasmon up to 24 eV.", "For light polarised in the direction in which the crystal conducts best, the ε₂ of the transitions between bands is already over 1 at 0.3 eV, the lowest energy that is looked at, so no onset is given.", "At 633 nm, depending on the polarisation, the reflectance runs from 69 to 77%, a contrast of 8 points.", "The absorption of a small sphere of it in water has no strong, clear peak between 0.5 and 5 eV, but rises to 71 μm² per μm³ by 5 eV. The sphere's plasmon needs ε₁ near −3.5 and a small ε₂.", "From 5.82 eV to 8 eV, the highest that is looked at, ε₁ is negative for one polarisation and positive for another, and that is the widest of several such stretches. But to count as hyperbolic it has to be larger in size than ε₂ in both, and no such range is 0.05 eV wide. Within that stretch it comes nearest at 6.32 eV, where ε is −0.38 + 5.0i nearly perpendicular to the bc plane and 0.49 + 5.7i along b."]}, "run_times": {"this_property": ["r²SCAN single point with independent-particle optics (7 atoms, 576 k-points, 288-point k-mesh for the optics, 95 bands, k·p interpolation between the k-points): 78 s on 4 vCPUs (AMD EPYC)."]}}